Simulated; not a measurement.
{"formula": "Mg10Si3O14(OH)4", "space_group": "Pnnm", "property": "the elastic constants, and the bulk, shear and Young's moduli", "method": {"name": "small strains, starting from the crystal as relaxed in vdW-DF2", "program": "VASP 6.6.1", "run_in": "vdW-DF2", "as_run": ["VASP strained the relaxed crystal, in vdW-DF2."], "in_general": "The cell is strained slightly along each independent direction, its atoms are relaxed, and the elastic constants are read from the stresses, in the ground state's own method and magnetic order. The moduli are Hill's means for a dense polycrystal at 0 K. They say how a perfect crystal gives at first, and nothing of when it yields or breaks. Our DFT code, VASP or ABINIT gives the forces and stresses, and our own scripts fit the constants to them. Outside our DFT code they also relax the atoms, and they correct VASP's stress for its cutoff."}, "notes": ["VASP strained the relaxed crystal, in vdW-DF2."], "values": {"bulk_modulus_in_GPa": 132, "shear_modulus_in_GPa": 85, "Young's_modulus_in_GPa": 211}, "structure": {"cell": {"a": 5.205, "b": 14.255, "c": 8.885}, "sites": [["Mg", "4e", 0, 0, 0.3422], ["Mg", "4f", 0, 0.5, 0.321], ["Mg", "4g", 0.3279, 0.1742, 0], ["Mg", "8h", 0.1606, 0.823, 0.1764], ["H", "8h", 0.0744, 0.1925, 0.3963], ["Si", "2a", 0, 0, 0], ["Si", "4g", 0.0133, 0.3765, 0], ["O", "4g", 0.0061, 0.259, 0], ["O", "4g", 0.2918, 0.5851, 0], ["O", "4g", 0.307, 0.9205, 0], ["O", "8h", 0.0157, 0.2479, 0.3409], ["O", "8h", 0.1437, 0.0734, 0.1452], ["O", "8h", 0.1674, 0.4134, 0.1563]], "relaxed_in": "vdW-DF2", "starting_structure": "a published one from the Crystallography Open Database, whose coordinates are uncertain"}, "notes_on_the_results": {"notes": ["Elastic constants in GPa (atoms relaxed under strains of about 1%, x along a and y in the plane of a and b): C₁₁ = 244, C₁₂ = 55.5, C₁₃ = 86.2, C₂₂ = 278, C₂₃ = 63.4, C₃₃ = 256, C₄₄ = 77.7, C₅₅ = 86.3, C₆₆ = 76.2.", "A polycrystal, by Hill's mean: bulk modulus 132 GPa, shear modulus 85.5 GPa, Young's modulus 211 GPa, Poisson's ratio 0.23."]}, "run_times": {"this_calculation": ["The learned potential PET-OMat, finite-difference Hessian to precondition DFT's relaxation, 7 runs (70 atoms): 20 to 68 s each on 4 vCPUs (AMD EPYC), summing to 5.4 min.", "VASP, vdW-DF2 relaxation in a fixed cell for the elastic constants, 7 runs (70 atoms, 30 k-points): from 18 min (2 steps) to 66 min (6 steps) on 32 vCPUs, summing to 4.5 h.", "Together these used 146 vCPU-hours."]}}